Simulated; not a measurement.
{"formula": "La6Bi2SbSe3", "space_group": "C2/m", "property": "Bader charges", "method": {"name": "r²SCAN+rVV10, with Bader's analysis of the density", "program": "our DFT code", "known_error": "In our tests on over 100 crystals, our DFT code's and VASP's mean charges of an element differed by 0.01 e in the median, and by about 0.3 e at most, in perchlorates, where our DFT code's match a calculation with all the electrons."}, "notes": ["A Bader charge is not an oxidation state: in a salt it's usually smaller, and in an alloy it also counts how the atoms share the space.", "Our own script averages the atoms' charges, and gives any maximum of the density on a bond between two like atoms of a non-metal or metalloid to those atoms.", "Electrons between the atoms, as in an electride, count as an atom's unless the density has a maximum there.", "The values leave out spin–orbit coupling."], "structure": {"cell": {"a": 19.516, "b": 4.494, "c": 8.946, "beta": 102.89}, "sites": [["La", "4i", 0.1629, 0, 0.5928], ["La", "4i", 0.1685, 0, 0.0736], ["La", "4i", 0.4963, 0, 0.2535], ["Bi", "4i", 0.3333, 0, 0.666], ["Sb", "2a", 0, 0, 0], ["Se", "2c", 0, 0, 0.5], ["Se", "4i", 0.3328, 0, 0.1662]], "relaxed_in": "r²SCAN+rVV10", "starting_structure": "a calculated one from the Alexandria database"}, "values": {"mean_charges_e": {"La": 1.56, "Bi": -1.59, "Sb": -1.69, "Se": -1.48}, "mean_basin_volumes_Å3": {"La": 24.3, "Bi": 44.4, "Sb": 43.2, "Se": 34.8}}, "ground_state": {"method": "r²SCAN+rVV10", "program": "our DFT code", "energy_above_hull_meV_per_atom": 16, "magnetic_order": "none"}, "run_times": {"this_property": ["Our DFT code, r²SCAN+rVV10 single point with Bader charges (12 atoms, 270 k-points): 30 s on 16 vCPUs (AMD EPYC)."]}}